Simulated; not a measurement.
{"material": "Cu(111) on AlN(10−10) (wurtzite structure)", "family": "metal films on covalent crystals", "design": {"metal": "Cu(111)", "substrate": "AlN(10-10)"}, "interface": "Cu(111) on AlN(10−10) (wurtzite structure)", "metal_structure": "fcc", "model": "A clean film on a clean face, at 0 K. It is strained to a common cell with at least six of its atoms to a layer, and never to a smaller one or a multiple of that, even where the two lattices match, so it usually meets the face at many different sites. The work of adhesion is the work to part them, or twice the metal's surface energy if that is less. The contact angle follows from it by the Young–Dupré equation.", "method": "r²SCAN+rVV10 with PAW at 450 eV, in the DFT code. The learned potential PET-MAD searched for the face's reconstruction and the film's placing, and DFT relaxed the lowest that it found, with the ceramic's lower half held and the film's outer layers rigid. There is no dipole correction. Each material's crystal and surface energy, and an insulator's band edges, were calculated once beforehand, and aren't among this design's timed runs.", "check_against_measurements": {"summary": "This method failed its check. The work of adhesion was compared with published wetting, mostly read at second hand. Nearly all is of liquid drops, whose works were divided by 0.78, the median ratio of the liquids' measured tensions to the calculated surface energies. On 27 pairs, changes were 0.65 J/m² off, where 0.45 was allowed and predicting none gives 0.61, and the values were 0.7 J/m² too high on average, perhaps because the measured faces were oxidised. Changes of metal on one crystal were 0.44 off, against 0.70, and changes of crystal 0.92, against 0.36. The angle was not scored, and the height and the barrier are unchecked. Only six of the listed crystals were compared, and no film of Sb, Bi or a compound.", "properties": {}}, "known_limit": "The work to part is the strained film's, while the metal's surface energy is the unstrained one. The contact angle, the cap on the work of adhesion and any interface energy therefore mix the two, and may be biased where the strain changes the film's area by over 5%, as it does in this cell. The size of that bias wasn't calculated.", "work_of_adhesion_J_per_m2": 2.03, "work_to_part_J_per_m2": 2.03, "work_to_part_before_sides_relax_J_per_m2": 2.54, "work_to_part_by_PET_MAD_J_per_m2": 1.7, "given_back_as_sides_relax_J_per_m2": {"film": 0.17, "ceramic": 0.35}, "contact_angle_degrees": 84, "metal_surface_energy_J_per_m2": 1.85, "ceramic_surface_energy_mean_of_both_faces_J_per_m2": 2.61, "first_layer_above_highest_ceramic_atom_angstrom": 2.09, "first_layer_to_nearest_ceramic_atom": {"Cu–Al": {"least_angstrom": 2.38, "mean_angstrom": 2.67, "film_atoms": 8, "film_atoms_near_the_least": 6, "near_means_within_angstrom": 0.35}, "Cu–N": {"least_angstrom": 2.07, "mean_angstrom": 2.66, "film_atoms": 8, "film_atoms_near_the_least": 3, "near_means_within_angstrom": 0.35}}, "in_the_top_angstrom_of_a_cell_of_the_bare_face": "2 N and 2 Al", "area_angstrom2": 46.3, "film_principal_strains": [0.0672, -0.0125], "angle_as_laid_between_film_shortest_in_plane_bond_and_face_shortest_repeat_degrees": 28.1, "k_mesh": [5, 3, 1], "electron_barrier_with_HSE06_edges_eV": 3.14, "ceramic_HSE06_gap_on_its_mesh_eV": 5.63, "barrier_range_over_the_middle_atoms_eV": 0.45, "barrier_definition": "The bulk's HSE06 conduction edge, lined up on the electrostatic potential at the slab's middle atoms, less the slab's r²SCAN+rVV10 Fermi level. The range is the span of those atoms' line-ups. That span is between single sites of a thin, relaxed slab, and isn't the mean's error. In 173 test designs the innermost atoms alone moved the mean by at most about 0.25 eV.", "bulk_HSE06_and_r2SCAN_edges_seconds_on_16_CPUs": 20, "structure_relaxed_by_PET_MAD": {"cell_angstrom": [[0.0, 4.973, 0.0], [-9.309, 0.0, 0.0], [0.0, 0.0, 28.109]], "elements": ["Al", "Al", "Al", "N", "N", "N", "Al", "Al", "Al", "N", "N", "N", "Al", "Al", "Al", "N", "N", "N", "Al", "Al", "Al", "N", "N", "N", "Al", "Al", "Al", "N", "N", "N", "Al", "Al", "Al", "N", "N", "N", "Al", "Al", "Al", "N", "N", "N", "Al", "Al", "Al", "N", "N", "N", "Cu", "Cu", "Cu", "Cu", "Cu", "Cu", "Cu", "Cu", "Cu", "Cu", "Cu", "Cu", "Cu", "Cu", "Cu", "Cu", "Cu", "Cu", "Cu", "Cu", "Cu", "Cu", "Cu", "Cu", "Cu", "Cu", "Cu", "Cu", "Cu", "Cu", "Cu", "Cu"], "positions_angstrom": [[-6.206, 0.126, 5.695], [-3.103, 0.126, 5.695], [-9.308, 0.126, 5.695], [-6.206, 1.876, 5.5], [-3.103, 1.876, 5.5], [0.0, 1.876, 5.5], [-4.654, 2.459, 6.265], [-1.551, 2.459, 6.265], [-7.757, 2.459, 6.265], [-4.654, 4.358, 6.333], [-1.551, 4.358, 6.333], [-7.757, 4.358, 6.333], [-4.654, 0.015, 8.169], [-1.551, 0.015, 8.169], [-7.757, 0.015, 8.169], [-4.654, 1.901, 8.143], [-1.552, 1.901, 8.143], [-7.757, 1.901, 8.143], [-6.206, 2.483, 9.022], [-3.103, 2.483, 9.022], [0.0, 2.483, 9.022], [-6.206, 4.38, 9.022], [-3.103, 4.38, 9.022], [0.0, 4.38, 9.022], [-6.205, 4.973, 10.83], [-3.101, 4.974, 10.83], [0.001, 4.974, 10.829], [-6.202, 1.898, 10.825], [-3.101, 1.897, 10.825], [0.002, 1.898, 10.827], [-4.651, 2.492, 11.692], [-1.552, 2.493, 11.692], [-7.753, 2.494, 11.69], [-4.652, 4.384, 11.735], [-1.549, 4.385, 11.734], [-7.757, 4.385, 11.729], [-4.653, 4.962, 13.548], [-1.548, 4.968, 13.547], [-7.756, 4.968, 13.542], [-4.647, 1.881, 13.503], [-1.553, 1.885, 13.506], [-7.748, 1.884, 13.5], [-6.193, 2.512, 14.336], [-3.107, 2.51, 14.345], [-9.305, 2.5, 14.326], [-6.211, 4.368, 14.396], [-3.096, 4.372, 14.413], [-9.305, 4.373, 14.426], [-9.269, 5.299, 16.286], [-16.09, 4.08, 16.377], [-13.871, 5.309, 16.459], [-11.695, 4.079, 16.375], [-9.196, 7.789, 16.692], [-16.224, 6.567, 16.591], [-13.886, 7.704, 16.602], [-11.518, 6.581, 16.586], [-10.056, 6.515, 18.551], [-17.127, 5.255, 18.47], [-14.739, 6.502, 18.562], [-12.425, 5.292, 18.522], [-10.163, 4.085, 18.498], [-17.013, 7.799, 18.567], [-14.751, 4.053, 18.525], [-12.389, 7.803, 18.553], [-10.942, 7.777, 20.553], [-8.615, 6.534, 20.553], [-15.597, 7.777, 20.553], [-13.27, 6.534, 20.553], [-10.942, 5.291, 20.553], [-8.615, 4.048, 20.553], [-15.597, 5.291, 20.553], [-13.27, 4.048, 20.553], [-9.391, 5.291, 22.609], [-16.373, 4.048, 22.609], [-14.045, 5.291, 22.609], [-11.718, 4.048, 22.609], [-9.391, 7.777, 22.609], [-16.373, 6.534, 22.609], [-14.045, 7.777, 22.609], [-11.718, 6.534, 22.609]]}, "structure_relaxed_by_DFT": {"cell_angstrom": [[0.0, 4.973, 0.0], [-9.309, 0.0, 0.0], [0.0, 0.0, 28.109]], "elements": ["Al", "Al", "Al", "N", "N", "N", "Al", "Al", "Al", "N", "N", "N", "Al", "Al", "Al", "N", "N", "N", "Al", "Al", "Al", "N", "N", "N", "Al", "Al", "Al", "N", "N", "N", "Al", "Al", "Al", "N", "N", "N", "Al", "Al", "Al", "N", "N", "N", "Al", "Al", "Al", "N", "N", "N", "Cu", "Cu", "Cu", "Cu", "Cu", "Cu", "Cu", "Cu", "Cu", "Cu", "Cu", "Cu", "Cu", "Cu", "Cu", "Cu", "Cu", "Cu", "Cu", "Cu", "Cu", "Cu", "Cu", "Cu", "Cu", "Cu", "Cu", "Cu", "Cu", "Cu", "Cu", "Cu"], "positions_angstrom": [[-6.206, 0.126, 5.695], [-3.103, 0.126, 5.695], [-9.308, 0.126, 5.695], [-6.206, 1.876, 5.5], [-3.103, 1.876, 5.5], [0.0, 1.876, 5.5], [-4.654, 2.459, 6.265], [-1.551, 2.459, 6.265], [-7.757, 2.459, 6.265], [-4.654, 4.358, 6.333], [-1.551, 4.358, 6.333], [-7.757, 4.358, 6.333], [-4.654, 0.015, 8.169], [-1.551, 0.015, 8.169], [-7.757, 0.015, 8.169], [-4.654, 1.901, 8.143], [-1.552, 1.901, 8.143], [-7.757, 1.901, 8.143], [-6.206, 2.483, 9.022], [-3.103, 2.483, 9.022], [0.0, 2.483, 9.022], [-6.206, 4.38, 9.022], [-3.103, 4.38, 9.022], [0.0, 4.38, 9.022], [-6.204, 4.968, 10.832], [-3.102, 4.969, 10.832], [0.001, 4.97, 10.829], [-6.203, 1.892, 10.821], [-3.103, 1.893, 10.821], [-0.0, 1.894, 10.822], [-4.652, 2.482, 11.7], [-1.554, 2.485, 11.698], [-7.754, 2.485, 11.696], [-4.652, 4.376, 11.727], [-1.549, 4.378, 11.721], [-7.758, 4.378, 11.717], [-4.652, 4.941, 13.552], [-1.546, 4.956, 13.543], [-7.758, 4.955, 13.538], [-4.65, 1.862, 13.492], [-1.555, 1.873, 13.49], [-7.755, 1.871, 13.486], [-6.198, 2.481, 14.346], [-3.108, 2.482, 14.357], [-9.309, 2.488, 14.334], [-6.214, 4.337, 14.371], [-3.09, 4.342, 14.384], [-9.305, 4.365, 14.4], [-9.271, 5.286, 16.256], [-16.076, 4.115, 16.351], [-13.894, 5.367, 16.51], [-11.748, 4.118, 16.353], [-9.174, 7.772, 16.69], [-16.208, 6.592, 16.597], [-13.89, 7.75, 16.603], [-11.506, 6.61, 16.592], [-10.065, 6.523, 18.54], [-17.135, 5.266, 18.434], [-14.756, 6.54, 18.563], [-12.428, 5.314, 18.51], [-10.172, 4.094, 18.456], [-17.025, 7.818, 18.56], [-14.764, 4.083, 18.512], [-12.408, 7.826, 18.536], [-10.951, 7.792, 20.523], [-8.624, 6.549, 20.523], [-15.606, 7.792, 20.523], [-13.278, 6.549, 20.523], [-10.951, 5.306, 20.523], [-8.624, 4.063, 20.523], [-15.606, 5.306, 20.523], [-13.278, 4.063, 20.523], [-9.4, 5.306, 22.579], [-16.381, 4.063, 22.579], [-14.054, 5.306, 22.579], [-11.727, 4.063, 22.579], [-9.4, 7.792, 22.579], [-16.381, 6.549, 22.579], [-14.054, 7.792, 22.579], [-11.727, 6.549, 22.579]]}, "run_times": ["search of a film's placings with PET-MAD (80 atoms): 43 s on 16 vCPUs (Intel Xeon).", "r²SCAN+rVV10 relaxation of a slab, 5 runs (32 to 80 atoms): 24 to 189 s each on 16 vCPUs (AMD EPYC, Intel Xeon).", "r²SCAN+rVV10 levels of a slab (80 atoms): 79 s on 16 vCPUs (Intel Xeon)."]}